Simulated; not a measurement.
{"formula": "Na3TiCl7", "space_group": "Cm", "property": "spin–orbit splittings at the band edges", "method": {"name": "r²SCAN with spin–orbit coupling", "program": "dft", "known_error": "In our tests on 11 semiconductors with no atom heavier than tellurium, r²SCAN's split-off energies were typically 5% under the measured ones (in Carrier and Wei, arXiv:cond-mat/0403409), while its gaps are usually too narrow, and its spin splittings have had only one test against measurement (Sakano et al., arXiv:1205.3005)."}, "notes": ["The bands, and so the gap, were made self-consistent with spin–orbit coupling, with no atom moved.", "The remaining notes are on the crystal's structure and ground state.", "The gap of a halide in r²SCAN+rVV10 is typically 25 to 35% too narrow, by our tests."], "caution": "The crystal's structure or ground state is in some doubt; see the notes after the results.", "values": {"r²SCAN_gap_without_the_coupling_eV": 1.65, "r²SCAN_gap_with_the_coupling_eV": 1.64, "valence_top_at": "Γ", "conduction_bottom_at": "Γ", "valence_spin_splitting_meV": 0, "valence_spin_splitting_coefficient_α_eV_Å": "under 0.05", "conduction_spin_splitting_meV": 0, "conduction_spin_splitting_coefficient_α_eV_Å": "under 0.05"}, "structure": {"cell": {"a": 9.015, "b": 9.427, "c": 6.412, "beta": 106.78}, "sites": [["Na", "2a", 0, 0, 0], ["Na", "4b", -0.0196, 0.2733, 0.5276], ["Ti", "2a", 0.4891, 0, 0.0336], ["Cl", "2a", -0.0138, 0, 0.5722], ["Cl", "2a", 0.329, 0, 0.2739], ["Cl", "2a", 0.6429, 0, 0.7936], ["Cl", "4b", 0.1465, 0.3225, 0.2425], ["Cl", "4b", 0.3312, 0.1785, 0.8339]], "relaxed_in": "r²SCAN+rVV10", "starting_structure": "a calculated one from the Alexandria database"}, "ground_state": {"method": "r²SCAN+rVV10", "program": "dft", "energy_above_hull_meV_per_atom": 72, "magnetic_order": "none"}, "notes_on_the_results": {"notes": ["Without the coupling, the conduction edge at Γ has three levels within 251 meV. With it, the second pair of levels there lies 112 meV higher than the first, and the third 254 meV higher. The closest fit to one threefold level has a split-off energy of 36 meV. That doesn't count as a value, since unrelated levels can fit so small an energy by chance.", "Without the coupling, the valence edge isn't a threefold level that lies clear of the other bands, so it gets no split-off energy.", "Spins at the valence edge: the band's two branches lie within 1 meV of each other. Near Γ they have no splitting that is linear in k, or one with a coefficient under 0.05 eV Å. The fit gives about 0.007, which is too small to be resolved here.", "Spins at the conduction edge: the band's two branches lie within 1 meV of each other. Near Γ they have no splitting that is linear in k, or one with a coefficient under 0.05 eV Å. The fit gives about 0.007, which is too small to be resolved here.", "The remaining notes are on the crystal's structure and ground state.", "The crystal's relaxation moved far from the starting structure."]}, "run_times": {"this_property": ["r²SCAN single point, 2 runs (11 atoms): 13 s (40 k-points) and 41 s (160 k-points) on 4 vCPUs (Intel Xeon).", "r²SCAN single point with band energies (11 atoms, 40 k-points, bands at 106 k-points): 11 s on 16 vCPUs (Intel Xeon).", "r²SCAN single point with band energies (11 atoms, 40 k-points, bands at 5 k-points): 23 s on 4 vCPUs (Intel Xeon).", "r²SCAN+SOC single point with band energies (11 atoms, 40 k-points, with a search for the band edges over many further k-points): 24 s on 16 vCPUs (AMD EPYC).", "Together these used 14 vCPU-minutes."]}}